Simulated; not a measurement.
{"formula": "KCaVCl6", "space_group": "P-31c", "property": "effective masses", "method": {"name": "r²SCAN+U+rVV10 without spin–orbit coupling or phonons, as the bare bands' conductivity masses, averaged over each edge's carriers at 300 K", "program": "The DFT code and BoltzTraP2 26.3.1"}, "notes": ["A carrier's mass is the harmonic mean over directions.", "The distance to the next band is the least at one k-point, among the states within 0.1 eV of the edge.", "A density-of-states mass is that of one band with both spins which would hold as many carriers.", "The moments are held in their order, which a real crystal may have lost at 300 K. Another order, even of nearly the same energy, can halve or double a heavy mass.", "Values are capped at 50 mₑ. A heavier mass is only rough, and the interpolation's noise can make it far too light.", "These masses can depend strongly on the U, and with the same U two codes differed by a quarter in one of our tests. Real carriers in such a crystal may hop as small polarons, which are left out.", "The remaining notes are on the crystal's structure and ground state.", "In our tests on five chlorides and bromides, the gap in r²SCAN with a U was up to 1.5 eV too narrow.", "r²SCAN+U+rVV10 can choose the wrong magnetic order, or give one to a crystal that really has none."], "caution": "Some of these results are doubtful; see the notes after them.", "structure": {"cell": {"a": 6.72, "c": 12.894}, "sites": [["K", "2b", 0, 0, 0], ["Ca", "2c", "1/3", "2/3", 0.25], ["V", "2d", "2/3", "1/3", 0.25], ["Cl", "12i", 0.0361, 0.3828, 0.6418]], "relaxed_in": "r²SCAN+U+rVV10 (U = 1 eV on V)", "starting_structure": "a calculated one from the Alexandria database"}, "values": {"electron_mass_mₑ": 12, "electron_masses_by_direction_mₑ": {"in the ab plane": 12, "along c": 12}, "electron_density_of_states_mass_mₑ": 4.5, "effective_density_of_conduction_states_at_300_K_per_cm3": 2.4e+20, "conduction_bottom_at": "Γ", "distance_to_the_next_conduction_band_of_its_spin_eV": 0.0, "distance_to_the_conduction_bottom_of_the_other_spin_eV": 1.22, "hole_mass_mₑ": 13, "hole_masses_by_direction_mₑ": {"in the ab plane": 9.6, "along c": "over 50"}, "hole_density_of_states_mass_mₑ": 9.0, "effective_density_of_valence_states_at_300_K_per_cm3": 6.7e+20, "valence_top_at": "M", "distance_to_the_next_valence_band_of_its_spin_eV": 0.0, "distance_to_the_valence_top_of_the_other_spin_eV": 1.02}, "ground_state": {"method": "r²SCAN+U+rVV10", "program": "dft", "energy_above_hull_meV_per_atom": 22, "magnetic_order": "ferromagnetic", "kind_of_order_is_decided_in_this_method": false}, "notes_on_the_results": {"notes": ["Holes, whose edge lies at M: 9.64 mₑ in the ab plane and 53 along c, with a harmonic mean of 13.3. Their density-of-states mass, that of one band with both spins which would hold as many carriers as all their valleys do, is 8.96 mₑ. At the edge's own wavevector, the next band of its spin lies 0.03 eV lower. Among the states within 0.1 eV of the edge, that vertical distance falls to zero. The other spin's edge lies about 1.02 eV lower.", "The gap of these bands, 1.55 eV, is well under HSE06's, 3.02, but HSE06 can overstate the gaps of such compounds, so either may be the nearer.", "The remaining notes are on the crystal's structure and ground state.", "The magnetic order is undecided, since the lowest states are too close to rank with confidence."], "on_the_method": {"known_error": "We have no test on magnets or on bands as narrow as its electrons' and holes', whose masses depend strongly on the functional and the U, and whose real carriers often hop as small polarons."}}, "run_times": {"this_property": ["r²SCAN+U+rVV10 single point with band energies, 4 runs (18 atoms, 108 k-points, spin-polarised): from 13 s (bands at 24 k-points) to 80 s (bands at 320 k-points) on 16 vCPUs, summing to 2.9 min.", "BoltzTraP2, band interpolation and Boltzmann transport (18 atoms, 6 bands, 36 irreducible k-points): 3 s on 4 vCPUs (Intel Xeon).", "Together these used 46 vCPU-minutes."]}}